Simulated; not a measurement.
{"formula": "Nd3Ni13B2", "space_group": "P6/mmm", "property": "the elastic constants, and the bulk, shear and Young's moduli, in HSE06+D3", "method": {"name": "small strains in HSE06, starting from the crystal as relaxed in HSE06+D3", "program": "dft", "run_in": "HSE06+D3", "as_run": ["There are no reliable elastic constants in HSE06+D3. The change in r²SCAN's energies between the two k-meshes doesn't fit a stress that is linear in the strain, so it can't correct for the coarse k-mesh."], "in_general": "The crystal is relaxed in HSE06, with D3 dispersion if its ground state is in HSE06+D3 or has layers, chains or molecules, and strained slightly along each independent direction, in its magnetic order. Each cell's atoms are relaxed on a coarse k-mesh, and r²SCAN's change of stress on a fine one corrects for that, except in magnetic, correlated or nearly gapless insulators. The moduli are Hill's means at 0 K. The DFT code relaxes the crystal and each strained cell's atoms, and gives the stresses. Our own scripts combine them and fit the constants.", "caveats": ["Those differ slightly, which adds to the error of any difference between the runs, and can by itself fail a check.", "Our PAW files hold the 4f electrons of Nd in the core, as those of a trivalent ion, so its 4f moments and levels are left out unless a method treats that shell by name."]}, "caution": "Some of these results are doubtful; see the notes after them.", "values": {"bulk_modulus_in_HSE06+D3_in_GPa": null, "shear_modulus_in_HSE06+D3_in_GPa": null, "Young's_modulus_in_HSE06+D3_in_GPa": null}, "structure": {"cell": {"a": 4.899, "c": 10.891}, "sites": [["Nd", "1a", 0, 0, 0], ["Nd", "2e", 0, 0, 0.3256], ["Ni", "3g", 0.5, 0, 0.5], ["Ni", "4h", "1/3", "2/3", 0.315], ["Ni", "6i", 0.5, 0, 0.1308], ["B", "2c", "1/3", "2/3", 0]], "relaxed_in": "HSE06+D3", "starting_structure": "a measured one from the Crystallography Open Database"}, "notes_on_the_results": {"notes": ["There are no reliable elastic constants in HSE06+D3. The change in r²SCAN's energies between the two k-meshes doesn't fit a stress that is linear in the strain, so it can't correct for the coarse k-mesh.", "A linear fit to the stresses all the same gives, in GPa, C₁₁ = 266, C₁₂ = 106, C₁₃ = 92.8, C₃₃ = 286, C₄₄ = 65.3 (atoms relaxed under strains of about 2%, x along a and y in the plane of a and b). Hill's mean of those gives a bulk modulus of 156 GPa and a shear modulus of 76.5 GPa. These numbers may be far off, and don't count as results."]}, "run_times": {"this_calculation": ["r²SCAN+rVV10 relaxation in a fixed cell for the elastic constants, 10 runs (36 atoms, 300 k-points, spin-polarised): from 4.7 min to 32 min (both of those: 6 steps) on 16 vCPUs, summing to 2.6 h.", "HSE06+D3 relaxation in a fixed cell for the elastic constants, 5 runs (36 atoms, 16 k-points, spin-polarised): from 19 min (5 steps) to 53 min (6 steps) on 32 vCPUs, summing to 2.9 h.", "r²SCAN+rVV10 single point for the elastic constants, 6 runs (36 atoms, 16 k-points, spin-polarised): 32 to 51 s each on 4 vCPUs (Intel Xeon), summing to 3.8 min.", "r²SCAN+rVV10 single point for the elastic constants, 4 runs (36 atoms, 16 k-points, spin-polarised): 12 to 15 s each on 16 vCPUs, summing to 54 s.", "r²SCAN+rVV10 single point for the elastic constants, 10 runs (36 atoms, 300 k-points, spin-polarised): 51 s to 17 min each on 16 vCPUs, summing to 60 min.", "Together these used 151 vCPU-hours."]}}